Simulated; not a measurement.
{"material": "amorphous Zr₆₀Mg₄₀ oxide", "nominal_atomic_percent": {"Mg": 15.38, "O": 61.54, "Zr": 23.08}, "how_its_cells_were_made": "The learned potential PET-MAD-S 1.6 cooled 6 melts of about 100 atoms (starting temperature 3400 to 4000 K) at 75 to 710 K/ps, with its pressure corrected to DFT's, to 45% of their starting temperature, and then to 300 K in a few ps. VASP, in r²SCAN+rVV10 without spin, then relaxed each glass's atoms and volume at 0 K. Springs kept the hot anions from pairing. So fast a quench leaves more disorder than a real glass has, and the composition may really crystallise or unmix.", "cell": "Number 5 of 6. One cell's values scatter about the glass's.", "atoms_in_the_cell": {"Mg": 16, "O": 62, "Zr": 23}, "structure": {"method": "A learned potential's quench, last relaxed in r²SCAN+rVV10 by our DFT code.", "cubic_cell_side_angstrom": 10.662, "positions_angstrom": {"Mg": [[1.41, 3.88, 9.44], [4.17, 2.9, 1.86], [4.38, 4.56, 10.01], [3.86, 4.81, 4.53], [6.71, 8.54, 2.56], [1.23, 7.93, 7.03], [6.84, 0.62, 8.7], [10.48, 8.01, 2.27], [7.15, 8.4, 8.0], [4.26, 6.17, 7.71], [2.24, 5.61, 1.89], [7.21, 5.61, 9.8], [3.44, 7.86, 4.25], [9.5, 1.9, 5.49], [9.04, 8.25, 5.22], [1.01, 3.27, 6.73]], "O": [[7.99, 1.8, 4.29], [4.35, 10.22, 1.31], [0.02, 2.44, 9.84], [1.43, 1.54, 1.83], [9.56, 7.05, 0.81], [3.65, 2.88, 10.64], [4.76, 2.38, 7.79], [0.9, 4.24, 2.73], [4.55, 0.09, 5.38], [0.36, 9.72, 6.77], [4.84, 7.79, 2.9], [1.76, 1.2, 5.48], [6.31, 10.03, 7.16], [8.33, 9.35, 1.73], [7.61, 7.62, 3.99], [2.83, 5.19, 8.85], [3.22, 8.6, 10.27], [1.9, 0.34, 10.09], [5.58, 2.56, 5.29], [10.65, 4.46, 8.01], [8.8, 4.34, 10.54], [2.49, 8.77, 5.68], [6.47, 10.41, 3.51], [10.52, 1.0, 3.94], [7.96, 7.24, 6.62], [3.72, 6.11, 0.45], [8.06, 4.63, 8.06], [7.49, 4.61, 5.55], [8.31, 7.2, 9.18], [0.18, 9.68, 1.15], [2.6, 3.55, 5.38], [2.09, 2.36, 8.09], [10.01, 10.4, 9.47], [3.49, 1.84, 3.44], [8.94, 1.42, 1.57], [6.15, 4.62, 0.58], [2.62, 9.71, 3.28], [4.96, 5.17, 6.15], [5.65, 5.06, 8.64], [5.1, 0.18, 9.5], [10.27, 9.09, 3.88], [7.32, 9.56, 9.69], [4.97, 7.78, 5.72], [2.36, 6.2, 4.22], [7.61, 2.08, 9.76], [6.32, 7.56, 0.75], [10.11, 6.31, 3.2], [8.41, 4.05, 2.47], [10.63, 3.53, 5.08], [0.34, 7.3, 8.78], [1.7, 7.59, 1.47], [2.91, 7.62, 7.91], [3.78, 4.63, 2.55], [8.44, 10.23, 5.3], [5.3, 8.0, 8.54], [10.25, 1.83, 7.27], [5.92, 5.3, 3.62], [6.06, 2.46, 2.27], [1.03, 5.22, 0.24], [10.55, 6.77, 6.05], [3.01, 0.11, 7.59], [7.56, 1.99, 7.12]], "Zr": [[9.01, 8.78, 10.49], [2.28, 9.5, 1.15], [5.2, 6.08, 1.82], [1.38, 2.43, 3.65], [3.63, 1.88, 6.12], [2.13, 6.84, 9.81], [6.7, 0.58, 5.59], [0.54, 5.45, 4.53], [9.95, 5.18, 1.38], [7.51, 2.97, 0.91], [9.52, 6.2, 7.82], [0.01, 1.01, 0.56], [8.77, 0.03, 3.23], [4.19, 9.13, 7.04], [4.46, 0.11, 3.23], [5.28, 8.97, 10.34], [9.09, 2.97, 8.61], [3.56, 1.4, 9.32], [1.12, 10.04, 4.86], [7.01, 3.54, 3.9], [6.24, 3.82, 7.12], [0.81, 0.46, 8.16], [6.54, 6.55, 5.21]]}}, "density": {"method": "The volume that VASP's r²SCAN+rVV10 gave after the learned potential's quench.", "known_error": "It was 4% from the measured density (root mean square) in 45 oxide glasses and dense films.", "g_per_cm3": 4.77}, "thermal_conductivity": {"method": "Calculated by the harmonic theory of Allen and Feldman, in r²SCAN+rVV10 without spin, by our plane-wave PAW DFT code. That relaxed the cell's atoms again at its volume, to 0.003 eV/Å, and found its force constants by perturbation theory, at 500 eV and Γ. They were interpolated to 4×4×4 wavevectors, with the long-ranged forces of the Born charges. A mode's diffusivity sums its couplings to the others by the heat flux, and we gave that sum's delta function a Gaussian's standard deviation of 1.2 meV, which is four spacings of the lower half of the modes. The modes have Bose–Einstein statistics, and the structure is frozen at every temperature. Anharmonicity, the long free paths of sound waves, any electrons' heat and a film's interfaces are left out.", "known_error": "It usually reads low, and it failed its check on films. For about 55 bulk oxide glasses at room temperature, it gave a median 0.8 of the measured value, and 0.65 to 1.1 for eight in ten. About a quarter of those were measured as diffusivities, which we multiplied by our own heat capacities. For 19 oxide and nitride films the median was 0.8 too, but that range was 0.5 to 1.6, and it predicted the changes between one laboratory's films no better than assuming none. In–Zn and In–Ga–Zn oxides read 0.45 to 0.75, and no oxide of Hf or Zr could be checked. Other temperatures are nearly unchecked, and the cold values can be much lower still, as Si₃N₄'s was at 100 K.", "at_300_k_w_per_m_k": 1.12, "along_x_y_and_z_at_300_k_w_per_m_k": [1.09, 1.1, 1.17], "by_temperature_w_per_m_k": {"100 K": 0.514, "150 K": 0.752, "200 K": 0.921, "250 K": 1.04, "300 K": 1.12, "400 K": 1.21, "500 K": 1.27, "600 K": 1.3}}, "dielectric_response": {"method": "Perturbation theory in r²SCAN+rVV10 by our DFT code, on a shifted 2×2×2 mesh, with the ions' part from the harmonic modes at Γ. One soft mode can dominate that part in a cell.", "known_error": "These weren't themselves checked against measurements. In 356 oxide cells both constants were a median 2% above those of a method in VASP, whose static constant erred by about 25% against measured oxides. That one was 1.6 to 1.8 times too high for five of nine films with much La or Zr, and only 0.4 to 0.6 of the four highest measured constants, those of Nb₂O₅, SrTa₂O₆, LaLuO₃ and a bismuth borate.", "electronic_dielectric_constant": 4.13, "static_dielectric_constant": 18.4, "mean_born_charges_e": {"Mg": 2.09, "O": -2.38, "Zr": 4.97}}, "notes_on_the_results": {"remarks": ["1 of the 6 melts showed Bragg peaks at first, and ended amorphous only when cooled again, faster."]}, "run_times": ["r²SCAN+rVV10 relaxation, perturbation theory with a field and Allen–Feldman sums in our DFT code (101 atoms): 608 s on 16 vCPUs (AMD EPYC)."]}